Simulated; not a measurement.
{"formula": "AgPtF5", "space_group": "C2/c", "property": "electronic permittivity and Born charges", "method": {"name": "HSE06 perturbation theory, with the ions held, on the structure from r²SCAN", "program": "dft", "known_error": "In our tests of HSE06 on 19 crystals without moments, the electronic permittivity was typically 2% from the measured one, and at worst 35% too low."}, "notes": ["The indices and the reflectance, at normal incidence, hold well below the gap and above the vibrations, and the polarisability is by Clausius and Mossotti's relation. A single permittivity is a mean over directions, and the single index and the reflectance follow from the mean electronic permittivity. The principal indices are listed lowest first, and the birefringence is their spread.", "Tensors have x along a and y in the plane of a and b, and a Born tensor is that of the atom at its site's listed position, with a row for each direction of the field. An element's sites are numbered in the structure's order.", "The structure's stability wasn't tested in HSE06.", "The values leave out spin–orbit coupling.", "The remaining notes are on the crystal's structure and ground state.", "r²SCAN puts Cu's and Ag's filled d levels too high, so such a compound's gap is typically 1 to 2 eV too narrow, and can close."], "caution": "Some of these results are doubtful; see the notes after them.", "structure": {"cell": {"a": 8.713, "b": 9.872, "c": 6.387, "beta": 126.97}, "sites": [["Ag", "4e", 0, 0.1294, 0.25], ["Pt", "4c", 0.25, 0.25, 0], ["F", "4e", 0, 0.66, 0.25], ["F", "8f", 0.1381, 0.0827, 0.0117], ["F", "8f", 0.2436, 0.3028, 0.2881]], "relaxed_in": "r²SCAN", "starting_structure": "a guess, made by putting other elements into another crystal's structure, and relaxing or resizing it with learned potentials"}, "values": {"electronic_permittivity": 2.87, "refractive_index": 1.69, "principal_refractive_indices": [1.64, 1.693, 1.748], "birefringence": 0.108, "reflectance_below_the_gap": 0.066, "electronic_polarisability_Å3_per_formula_unit": 10.1, "electronic_permittivity_tensor": [[2.87, 0, 0], [0, 2.69, 0], [0, 0, 3.06]], "born_charges_e": [{"site": "Ag", "mean": 1.4, "tensor": [[1.49, 0, -0.2], [0, 1.27, 0], [-0.23, 0, 1.43]]}, {"site": "Pt", "mean": 3.19, "tensor": [[3.52, -0.05, 0.21], [0.43, 2.66, -0.07], [0, -0.43, 3.38]]}, {"site": "F1", "mean": -0.9, "tensor": [[-1.21, 0, -1.14], [0, -0.19, 0], [-1.11, 0, -1.29]]}, {"site": "F2", "mean": -0.92, "tensor": [[-0.94, -0.63, 0.08], [-0.66, -1.38, 0.07], [0.03, -0.04, -0.46]]}, {"site": "F3", "mean": -0.92, "tensor": [[-0.96, 0.06, 0.49], [0.08, -0.49, -0.32], [0.64, -0.29, -1.3]]}]}, "ground_state": {"method": "r²SCAN", "program": "dft", "energy_above_hull_meV_per_atom": 0, "magnetic_order": "none"}, "notes_on_the_results": {"notes": ["Where the gap without exact exchange is narrow or closed, as it is here, HSE06's electronic permittivity can be far off."]}, "run_times": {"this_property": ["HSE06 single point (14 atoms, 36 k-points): 24 s on 16 vCPUs (Intel Xeon).", "HSE06 DFPT permittivity and Born charges with their ground state (14 atoms, 36 k-points, further k-points of its own for the field's response): 3.8 min on 16 vCPUs (Intel Xeon).", "Together these used 67 vCPU-minutes."]}}